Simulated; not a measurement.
{"material": "amorphous SiO₂/largely crystalline HfO₂ with an oxide layer of 75% Tb and 25% Ca", "family": "dipole layers between amorphous silica and largely crystalline hafnia", "design": {"dopant": "Tb", "codopant": "Ca", "share": 25}, "added_cations_1e14_per_cm2": {"Ca": 1.81, "Tb": 5.44}, "method": "Learned potentials made this structure. NEP89 quenched the two films, and PET-MAD relaxed them, and then, with every mass set to 25 u, melted the middle of the stack at 5000 K, held it at 3200 K for 4.5 ps, cooled it to 1400 K in 9 ps and then to 100 K, and relaxed it. r²SCAN in our DFT code at 500 eV (PAW, Γ point, dipole correction) then relaxed it for up to 12 steps, towards 0.12 eV/Å. Atoms tagged 0 stayed where the potentials put them, and those tagged 2 moved as one body. The undoped stacks' and crystalline oxides' values were calculated beforehand in our DFT code, with the same PAW files. A threshold shift is the vacuum step of a blank, which is the same stack with a layer of HfO₂, less this stack's. The learned potential is poor for open 4f shells, so it melted Y in place of Tb, and only the DFT relaxation tells the two apart. There Tb is trivalent, with its 4f electrons held in the core, so their levels are left out of the gap.", "check_against_measurements": "This method missed its check: for six elements, differences between mean shifts were 0.32 V off, where 0.25 was allowed and predicting no change gives 0.44. That supports a large change's direction, and not its size. The other quantities are unchecked. No measured shift was compared for Ca. No measured shift was compared for Tb.", "limits": "There is no silicon channel, gate metal or fixed charge, and the layer was put at the interface by hand. The potentials have no explicit long-range electrostatics. PET-MAD's energies favour large dipoles more than r²SCAN's do, so it probably exaggerates differences between layers. The slab's free faces can set its gap. The melt's height is fixed by an assumed volume for each oxide, which the added thickness mostly repeats.", "note": "This is one small glass. Its step scatters from glass to glass by 0.6 to 1.2 V, depending on the layer, so only the mean of many is a prediction. A state's shares are as our DFT code divides it among the atoms, and another division would give other shares.", "caution": "Some of these results are doubtful; see the notes after them.", "zero_of_the_shifts": "The blank only adds HfO₂ to HfO₂, which should shift nothing, yet its vacuum step lies 0.26 ± 0.05 V from that of the stack with no layer, for an unknown cause. So the zero of these shifts is unsure by about that much, and those from the blank were mostly more negative than the measured ones.", "threshold_shift_of_all_cells_V": {"mean": -0.544, "standard_error": 0.074, "cells": 127, "mean_from_the_stack_with_no_layer": -0.282}, "r2SCAN": {"vacuum_step_hafnia_less_silica_eV": -0.032, "slab_gap_eV": 3.835, "highest_filled_state_shares": {"O": 0.96, "Si": 0.0, "Hf": 0.04, "Tb": 0.0, "Ca": 0.0}, "lowest_empty_state_shares": {"O": 0.49, "Si": 0.02, "Hf": 0.39, "Tb": 0.1, "Ca": 0.0}, "threshold_shift_V": -1.873, "largest_force_left_eV_per_angstrom": 0.055, "dopants": {"Ca": {"effective_coordination_number": 5.84, "oxygen_bond_angstrom": 2.4, "share_of_its_oxygens_on_Si": 0.6, "share_of_its_oxygens_on_Hf": 0.5}, "Tb": {"effective_coordination_number": 5.2, "oxygen_bond_angstrom": 2.245, "share_of_its_oxygens_on_Si": 0.4, "share_of_its_oxygens_on_Hf": 0.64}}, "Si_O_Si_bridges": 43, "oxygens_on_one_Si": 10, "O_O_bonds": 0}, "structure_from_the_learned_potentials": {"cell_angstrom": [10.5, 10.5, 29.0], "elements": "O O O O O Si O Si O O O O Si O Si O Si O Si O O O O Si O Si Si Si O Si O O O Si O Si Si O Si Si O O Si O O Si O Si O O O O O O O Si Si O O O O Si O O O O O O Si O O Si O Hf O O O O Hf Hf O O Hf O O Hf O O Hf O Hf O O O O O Hf O Hf O O O O O O O Hf O O O Hf Hf Hf O O Hf O Hf Hf O O O Hf Hf Hf O O O O O O Hf Hf Hf O O Hf O O O O O O Hf O Tb O O Tb O Tb O O O O O O Tb Ca Tb Ca Tb O", "tags": "0001011101010110011000000001011011100000001011011100110001011111101111011222212112112211212122221211222212212112211212122211112221121112111112121111111111111111111", "positions_angstrom": [[1.98, 3.914, 7.924], [7.871, 2.614, 8.042], [5.545, 5.747, 6.546], [3.846, 10.087, 13.448], [4.013, 0.08, 5.966], [2.822, 3.287, 12.222], [3.378, 3.397, 10.665], [1.388, 5.569, 11.392], [9.98, 6.447, 5.164], [10.12, 1.453, 12.723], [4.756, 4.007, 8.314], [7.27, 0.876, 11.73], [0.583, 4.335, 8.654], [6.988, 9.35, 10.065], [2.734, 9.485, 12.477], [0.914, 9.46, 8.904], [7.845, 2.907, 6.427], [1.464, 4.173, 12.2], [2.026, 10.459, 9.571], [8.814, 4.104, 5.906], [8.344, 1.584, 5.592], [6.611, 7.559, 8.223], [1.002, 4.284, 5.511], [5.262, 9.753, 6.582], [1.362, 9.98, 6.39], [8.335, 0.04, 6.114], [10.143, 5.045, 6.005], [1.327, 7.053, 13.823], [5.351, 8.254, 5.959], [5.578, 6.71, 14.059], [2.556, 8.01, 13.319], [2.798, 0.661, 8.218], [0.561, 6.54, 12.445], [8.054, 10.374, 10.683], [3.77, 3.894, 13.396], [9.176, 7.733, 5.803], [5.084, 4.227, 6.744], [10.095, 8.07, 7.1], [2.203, 3.553, 6.336], [0.196, 9.522, 7.455], [6.27, 3.27, 6.176], [4.989, 9.603, 8.169], [7.008, 2.527, 11.487], [9.394, 0.018, 7.369], [8.74, 0.858, 9.623], [4.765, 3.834, 9.93], [2.123, 1.965, 6.031], [4.434, 6.569, 11.127], [9.381, 9.768, 11.419], [5.21, 5.256, 10.578], [6.756, 10.362, 6.453], [8.835, 9.25, 5.185], [4.825, 7.812, 10.161], [1.169, 9.971, 12.692], [10.26, 2.956, 8.827], [2.582, 0.539, 6.618], [6.294, 7.138, 6.676], [2.89, 9.693, 10.802], [7.734, 7.048, 5.995], [4.769, 5.73, 15.079], [8.292, 3.151, 10.681], [0.14, 0.317, 11.727], [1.842, 5.842, 14.767], [2.828, 6.274, 11.092], [1.007, 0.895, 10.462], [10.331, 5.324, 7.607], [5.792, 2.674, 10.425], [0.689, 5.238, 9.987], [8.822, 2.43, 9.308], [6.691, 2.901, 13.002], [3.7, 4.014, 5.928], [5.831, 8.607, 9.184], [7.011, 2.642, 17.897], [1.858, 7.413, 22.308], [5.355, 0.73, 23.836], [0.107, 1.044, 22.009], [5.354, 3.538, 23.773], [5.323, 2.316, 20.162], [8.858, 2.163, 22.303], [6.954, 3.557, 19.72], [1.883, 10.052, 15.72], [1.855, 0.731, 23.831], [3.701, 8.427, 19.607], [10.487, 0.157, 18.122], [5.359, 8.791, 23.782], [5.358, 7.414, 22.312], [6.52, 0.976, 15.363], [2.488, 4.796, 17.431], [3.608, 10.079, 23.407], [2.268, 9.928, 19.73], [0.109, 10.081, 23.405], [3.214, 7.717, 17.722], [3.607, 1.045, 22.015], [8.858, 5.978, 23.833], [5.352, 5.977, 23.835], [7.111, 8.822, 21.83], [3.269, 4.382, 15.382], [0.107, 6.297, 22.013], [8.805, 1.358, 18.428], [4.915, 10.059, 16.644], [1.856, 5.977, 23.829], [3.607, 6.298, 22.013], [1.854, 3.538, 23.768], [7.106, 6.298, 22.02], [7.032, 6.118, 13.73], [3.6, 3.567, 21.818], [0.104, 4.827, 23.398], [5.443, 7.626, 20.22], [0.107, 8.818, 21.827], [3.63, 1.674, 17.942], [1.634, 6.482, 18.276], [3.603, 4.827, 23.399], [5.356, 2.163, 22.306], [8.752, 10.295, 19.887], [4.754, 2.966, 15.805], [7.108, 10.08, 23.411], [5.05, 10.042, 19.537], [1.856, 2.162, 22.3], [6.959, 9.106, 19.602], [1.86, 8.789, 23.777], [8.856, 3.539, 23.772], [0.102, 3.568, 21.815], [0.089, 9.457, 16.408], [3.621, 1.036, 19.824], [0.015, 9.271, 19.699], [8.777, 8.424, 16.482], [7.105, 3.572, 21.82], [7.107, 1.048, 22.022], [8.859, 8.79, 23.785], [0.502, 8.188, 18.028], [2.623, 1.792, 12.726], [7.105, 4.828, 23.404], [6.872, 9.42, 16.124], [5.503, 1.514, 17.064], [7.392, 5.294, 18.942], [8.862, 0.732, 23.832], [8.467, 6.648, 17.998], [1.994, 7.207, 20.103], [10.332, 5.663, 17.985], [6.838, 8.034, 17.932], [10.058, 2.772, 17.663], [3.616, 8.821, 21.826], [1.992, 2.166, 20.111], [8.858, 7.417, 22.313], [8.789, 3.147, 14.932], [1.226, 1.236, 14.399], [1.672, 3.028, 15.596], [8.572, 2.459, 20.08], [3.614, 8.759, 15.664], [4.862, 6.965, 12.623], [10.105, 4.25, 16.081], [9.883, 0.528, 15.446], [8.907, 7.775, 19.841], [8.428, 5.794, 16.096], [7.839, 9.425, 14.316], [7.23, 0.12, 17.833], [5.675, 8.061, 14.99], [8.306, 1.207, 14.055], [6.86, 4.223, 15.047], [1.686, 2.766, 18.053], [4.826, 1.638, 13.747], [8.623, 7.434, 14.464], [0.279, 7.891, 14.736]]}, "structure_after_r2SCAN": {"cell_angstrom": [10.5, 10.5, 29.0], "elements": "O O O O O Si O Si O O O O Si O Si O Si O Si O O O O Si O Si Si Si O Si O O O Si O Si Si O Si Si O O Si O O Si O Si O O O O O O O Si Si O O O O Si O O O O O O Si O O Si O Hf O O O O Hf Hf O O Hf O O Hf O O Hf O Hf O O O O O Hf O Hf O O O O O O O Hf O O O Hf Hf Hf O O Hf O Hf Hf O O O Hf Hf Hf O O O O O O Hf Hf Hf O O Hf O O O O O O Hf O Tb O O Tb O Tb O O O O O O Tb Ca Tb Ca Tb O", "tags": "0001011101010110011000000001011011100000001011011100110001011111101111011222212112112211212122221211222212212112211212122211112221121112111112121111111111111111111", "positions_angstrom": [[1.98, 3.914, 7.924], [7.871, 2.614, 8.042], [5.545, 5.747, 6.546], [4.01, 10.264, 13.243], [4.013, 0.08, 5.966], [2.864, 3.451, 12.151], [3.302, 3.546, 10.566], [1.389, 5.659, 11.354], [9.98, 6.447, 5.164], [10.148, 1.646, 12.484], [4.756, 4.007, 8.314], [7.254, 0.981, 11.657], [0.583, 4.335, 8.654], [7.008, 9.376, 10.06], [2.814, 9.708, 12.355], [0.914, 9.46, 8.904], [7.845, 2.907, 6.427], [1.472, 4.294, 12.219], [2.023, 10.495, 9.521], [8.814, 4.104, 5.906], [8.344, 1.584, 5.592], [6.611, 7.559, 8.223], [1.002, 4.284, 5.511], [5.262, 9.753, 6.582], [1.362, 9.98, 6.39], [8.335, 0.04, 6.114], [10.143, 5.045, 6.005], [1.475, 7.267, 13.677], [5.351, 8.254, 5.959], [5.767, 6.906, 13.902], [2.662, 8.217, 13.106], [2.798, 0.661, 8.218], [0.604, 6.702, 12.371], [8.055, 10.425, 10.684], [3.882, 4.105, 13.222], [9.176, 7.733, 5.803], [5.084, 4.227, 6.744], [10.095, 8.07, 7.1], [2.203, 3.553, 6.336], [0.196, 9.522, 7.455], [6.27, 3.27, 6.176], [4.989, 9.603, 8.169], [6.98, 2.628, 11.409], [9.394, 0.018, 7.369], [8.76, 0.888, 9.616], [4.735, 3.908, 9.914], [2.123, 1.965, 6.031], [4.435, 6.625, 11.086], [9.403, 9.833, 11.409], [5.226, 5.323, 10.531], [6.756, 10.362, 6.453], [8.835, 9.25, 5.185], [4.807, 7.864, 10.119], [1.244, 10.179, 12.598], [10.26, 2.956, 8.827], [2.582, 0.539, 6.618], [6.294, 7.138, 6.676], [2.949, 9.811, 10.698], [7.734, 7.048, 5.995], [5.065, 5.904, 14.965], [8.252, 3.241, 10.598], [0.164, 0.421, 11.62], [2.041, 6.09, 14.617], [2.832, 6.335, 11.022], [1.009, 0.969, 10.338], [10.331, 5.324, 7.607], [5.71, 2.716, 10.425], [0.674, 5.261, 9.973], [8.824, 2.453, 9.299], [6.751, 3.07, 12.912], [3.7, 4.014, 5.928], [5.848, 8.629, 9.179], [7.256, 2.98, 17.519], [2.089, 7.803, 21.939], [5.586, 1.12, 23.467], [0.338, 1.434, 21.64], [5.585, 3.928, 23.405], [5.548, 2.658, 19.751], [9.09, 2.553, 21.934], [7.185, 3.905, 19.347], [1.986, 10.414, 15.388], [2.086, 1.121, 23.462], [3.93, 8.781, 19.235], [10.745, 0.518, 17.821], [5.59, 9.181, 23.413], [5.59, 7.804, 21.944], [6.656, 1.24, 15.186], [2.779, 5.114, 17.22], [3.84, 10.469, 23.038], [2.477, 10.255, 19.386], [0.34, 10.471, 23.036], [3.383, 8.04, 17.374], [3.838, 1.435, 21.647], [9.089, 6.368, 23.464], [5.584, 6.367, 23.467], [7.343, 9.212, 21.462], [3.526, 4.628, 15.248], [0.338, 6.687, 21.645], [9.018, 1.698, 18.053], [5.055, 10.331, 16.371], [2.087, 6.367, 23.46], [3.838, 6.688, 21.644], [2.085, 3.928, 23.4], [7.338, 6.688, 21.652], [7.208, 6.358, 13.476], [3.832, 3.957, 21.45], [0.336, 5.217, 23.029], [5.66, 8.006, 19.86], [0.338, 9.208, 21.459], [3.757, 1.981, 17.631], [1.857, 6.803, 17.978], [3.834, 5.217, 23.031], [5.587, 2.553, 21.938], [8.983, 10.662, 19.552], [4.962, 3.217, 15.621], [7.34, 10.47, 23.043], [5.256, 10.415, 19.147], [2.087, 2.552, 21.931], [7.196, 9.463, 19.267], [2.092, 9.179, 23.408], [9.087, 3.929, 23.403], [0.333, 3.958, 21.446], [0.256, 9.747, 16.148], [3.805, 1.363, 19.504], [0.235, 9.648, 19.382], [8.951, 8.711, 16.165], [7.336, 3.962, 21.452], [7.339, 1.438, 21.653], [9.09, 9.18, 23.416], [0.671, 8.494, 17.74], [2.704, 1.95, 12.636], [7.337, 5.218, 23.036], [7.022, 9.675, 15.865], [5.684, 1.764, 16.91], [7.632, 5.634, 18.57], [9.093, 1.122, 23.464], [8.716, 6.998, 17.668], [2.244, 7.548, 19.763], [10.572, 5.965, 17.662], [7.042, 8.347, 17.616], [10.227, 3.117, 17.272], [3.847, 9.211, 21.457], [2.191, 2.498, 19.81], [9.09, 7.807, 21.944], [9.093, 3.447, 14.585], [1.168, 1.646, 14.239], [1.893, 3.344, 15.399], [8.805, 2.815, 19.698], [3.74, 9.072, 15.357], [4.885, 7.048, 12.554], [10.377, 4.655, 15.723], [9.878, 0.801, 15.311], [9.105, 8.139, 19.509], [8.649, 6.115, 15.778], [7.943, 9.694, 14.036], [7.404, 0.42, 17.57], [5.832, 8.294, 14.757], [8.366, 1.482, 13.85], [7.115, 4.463, 14.922], [1.833, 3.137, 17.798], [4.879, 1.84, 13.68], [8.809, 7.728, 14.113], [0.477, 8.139, 14.59]]}, "notes_on_the_results": {"known_limit": "Where our DFT code holds a lanthanide's 4f shell in the core, it uses pslibrary's PAW files with an added f projector. That projector was set by agreement with VASP, so a repeat in VASP isn't wholly independent. "}, "run_times": ["melt and quench of 2 cells with the learned potential PET-MAD, 64 runs (163 atoms): 2,043 to 5,479 s each on 4 vCPUs (AMD EPYC, Intel Xeon).", "r²SCAN relaxation in our DFT code, 127 runs (163 atoms): 131 to 1,026 s each on 16 vCPUs (AMD EPYC, Intel Xeon).", "HSE06 single point in our DFT code, 4 runs (163 atoms): 568 to 912 s each on 16 vCPUs (AMD EPYC, Intel Xeon)."]}